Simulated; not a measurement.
{"formula": "La2MgZnSe5", "space_group": "Cmc2_1", "property": "elastic stiffness", "method": {"name": "r²SCAN, from the stresses under strains of about 1% with the atoms relaxed, at 0 K", "program": "dft", "known_error": "In our tests of r²SCAN on semiconductors and insulators without moments, the bulk modulus was typically 6% from the measured one (167 crystals), and the shear modulus 4%, mostly too high (57)."}, "notes": ["The constants are the independent ones, in Voigt's notation, with x along a and y in the plane of a and b.", "The first three moduli are a polycrystal's, as Hill's means of Reuss's and Voigt's bounds, and they give the sound speeds and the Debye temperature. The hydrostatic bulk modulus is a single crystal's, in the limit of zero pressure. The minimum conductivity is Cahill's estimate of what vibrations alone would carry in the same solid fully disordered, at high temperature, and isn't the crystal's.", "An elastically stable crystal can still have unstable vibrations.", "The remaining notes are on the crystal's structure and ground state.", "The gap in r²SCAN is typically 20 to 30% too narrow, by our tests."], "structure": {"cell": {"a": 4.119, "b": 17.619, "c": 12.137}, "sites": [["La", "4a", 0, 0.1149, 0], ["La", "4a", 0, 0.1319, 0.3837], ["Mg", "4a", 0, 0.2036, 0.6749], ["Zn", "4a", 0, 0.4423, 0.2339], ["Se", "4a", 0, 0.0483, 0.63], ["Se", "4a", 0, 0.2882, 0.0246], ["Se", "4a", 0, 0.3115, 0.33], ["Se", "4a", 0, 0.3544, 0.6871], ["Se", "4a", 0, 0.4969, 0.9118]], "relaxed_in": "r²SCAN", "starting_structure": "a calculated one from the Alexandria database"}, "values": {"bulk_modulus_GPa": 65.0, "shear_modulus_GPa": 33.6, "young_modulus_GPa": 85.9, "poisson_ratio": 0.28, "elastically_stable": true, "elastic_constants_GPa": {"C11": 128, "C12": 41.2, "C13": 43.2, "C22": 103, "C23": 43.9, "C33": 101, "C44": 28.4, "C55": 39.9, "C66": 33.6}, "density_g_per_cm3": 5.75, "hydrostatic_bulk_modulus_GPa": 64.7, "bulk_modulus_bounds_GPa": [64.7, 65.4], "shear_modulus_bounds_GPa": [33.2, 33.9], "universal_anisotropy_index": 0.12, "bulk_over_shear_modulus": 1.94, "young_moduli_along_x_y_z_GPa": [104, 79.2, 76.0], "linear_compressibilities_along_x_y_z_per_TPa": [4.06, 5.65, 5.73], "longitudinal_sound_speed_km_per_s": 4.37, "transverse_sound_speed_km_per_s": 2.42, "mean_sound_speed_km_per_s": 2.69, "debye_temperature_K": 276, "minimum_lattice_thermal_conductivity_W_per_m_K": 0.61}, "ground_state": {"method": "r²SCAN", "program": "dft", "energy_above_hull_meV_per_atom": 17, "magnetic_order": "none"}, "run_times": {"this_property": ["r²SCAN relaxation in a fixed cell for the elastic constants, 7 runs (18 atoms, 81 k-points): from 20 s (4 steps) to 94 s (5 steps) on 16 vCPUs, summing to 6.0 min."]}}